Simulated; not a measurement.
{"formula": "Tl3AsS4", "space_group": "Pnma", "property": "the gap and the moments in a hybrid functional", "method": {"name": "a hybrid functional, starting from the crystal as relaxed in r²SCAN+rVV10", "program": "dft", "settings": {"hybrid": "B3LYP"}, "run_in": "B3LYP", "as_run": ["The DFT code calculated the crystal as relaxed in r²SCAN+rVV10, with no atom moved, in B3LYP, which has 20% exact exchange at every range, with parameters fitted to molecules."], "in_general": "Bands and any moments are made self-consistent in the hybrid from the ground state's magnetic order, with atoms held and without spin–orbit coupling. The less a crystal screens, the more exact exchange it needs. In our tests against 125 nonmagnetic solids' measured gaps, HSE06 was mostly nearer where PBE0 gave under 5 eV, which averaged 0.5 too wide. PBE0 was nearer above. Beyond 6.5 eV both fell short. The DFT code gives the levels and the moments, and our own scripts find the band edges among them.", "caveats": ["Spin–orbit coupling, which is left out, may narrow this gap. In our tests on 202 insulators with thallium, pooled over methods from PBE and r²SCAN to hybrids and G₀W₀, it took 0.15 eV off the gap in the median, and up to 1.0."]}, "notes": ["The DFT code calculated the crystal as relaxed in r²SCAN+rVV10, with no atom moved, in B3LYP, which has 20% exact exchange at every range, with parameters fitted to molecules."], "values": {"band_gap_by_B3LYP_in_eV": 2.61}, "structure": {"cell": {"a": 8.889, "b": 10.781, "c": 9.083}, "sites": [["Tl", "4c", 0.1121, 0.25, 0.1098], ["Tl", "8d", 0.0633, 0.5485, 0.3045], ["As", "4c", 0.2187, 0.25, 0.5271], ["S", "4c", 0.1936, 0.25, 0.7674], ["S", "4c", 0.494, 0.25, 0.0674], ["S", "8d", 0.1565, 0.5854, 0.9644]], "relaxed_in": "r²SCAN+rVV10", "starting_structure": "a measured one from the Crystallography Open Database"}, "notes_on_the_results": {"notes": ["Band gap (B3LYP): 2.61 eV, indirect, from the zone-boundary point k = (0, 0, 0.5) to a point near k = (0, 0, 0.17). At their nearest, the two edges' k-points lie 0.23 Å⁻¹ apart. The least direct gap is 2.65 eV, at a point near k = (0, 0, 0.22). Spin–orbit coupling, which is left out, may narrow this gap. In our tests on 202 insulators with thallium, pooled over methods from PBE and r²SCAN to hybrids and G₀W₀, it took 0.15 eV off the gap in the median, and up to 1.0. r²SCAN+rVV10's own gap is 1.69 eV, and its least direct gap is 1.73 eV. Here k is in the reciprocal axes of the conventional cell."]}, "run_times": {"this_calculation": ["B3LYP single point with band energies (32 atoms, 12 k-points, bands at 8 k-points): 3.8 min on 32 vCPUs (Intel Xeon)."]}}